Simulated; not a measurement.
{"formula": "Hf2Nb3P2", "space_group": "C2/m", "property": "Bader charges", "method": {"name": "r²SCAN, with Bader's analysis of the density", "program": "our DFT code", "known_error": "In our tests on over 100 crystals, our DFT code's and VASP's mean charges of an element differed by 0.01 e in the median, and by about 0.3 e at most, in perchlorates, where our DFT code's match a calculation with all the electrons."}, "notes": ["Sites are numbered by element in the order of the structure's list, and are given only where an element's atoms differ by 0.05 e or more.", "A Bader charge is not an oxidation state: in a salt it's usually smaller, and in an alloy it also counts how the atoms share the space.", "Our own script averages the atoms' charges, and gives any maximum of the density on a bond between two like atoms of a non-metal or metalloid to those atoms.", "Electrons between the atoms, as in an electride, count as an atom's unless the density has a maximum there.", "The values leave out spin–orbit coupling."], "values": {"mean_charges_e": {"Hf": 1.26, "Nb": 0.35, "P": -1.78}, "charges_of_unlike_sites_e": {"Nb1": 0.27, "Nb2": 0.39}, "mean_basin_volumes_Å3": {"Hf": 15.6, "Nb": 17.4, "P": 18.9}}, "structure": {"cell": {"a": 9.94, "b": 3.56, "c": 7.413, "beta": 112.26}, "sites": [["Hf", "4i", 0.3642, 0, 0.1956], ["Nb", "2a", 0, 0, 0], ["Nb", "4i", 0.1285, 0, 0.4396], ["P", "4i", 0.3341, 0, 0.7834]], "relaxed_in": "r²SCAN", "starting_structure": "a calculated one from the Alexandria database"}, "ground_state": {"method": "r²SCAN", "program": "our DFT code", "energy_above_hull_meV_per_atom": 100, "magnetic_order": "none"}, "run_times": {"this_property": ["Our DFT code, r²SCAN single point with Bader charges (7 atoms, 735 k-points): 9 s on 16 vCPUs (AMD EPYC)."]}}